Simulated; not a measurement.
{"formula": "Ni4CuZn2", "space_group": "Immm", "property": "magnetocrystalline anisotropy and orbital moments", "method": {"name": "r²SCAN with spin–orbit coupling, in the projected form, by second variation, summed by tetrahedra", "program": "dft", "known_error": "On 20 ferromagnetic metals in our tests, given their measured structures and orders, it had the measured easy direction for 16 and the anisotropy constant within a factor of two for 10, but another order can reverse its sign. r²SCAN has no unique form for spins that can tilt. On 60 random magnets with small cells, in the DFT code but with smearing, older PAW data and coarser k-meshes, the spin–orbit part in its multicollinear form, which we trust less, differed from the projected form's by a median of 21%, and had the other sign for 6. In the projected form, second variation came within 10% of self-consistent runs for 56 of the 58 of those that had both."}, "notes": ["The anisotropy field is 2K/M, the magnetic hardness is √(K/μ₀M²), and the bound on the energy product is for a coercivity as large as that field.", "The anisotropy is for 0 K, and includes the dipolar energy. We haven't tested the orbital moments against measurements.", "An element's sites are numbered as they come in the structure.", "The remaining notes are on the crystal's structure and ground state.", "r²SCAN can give a metal moments that are too large, or that the real one lacks, and can choose the wrong order."], "caution": "The crystal's structure or ground state is in some doubt; see the notes after the results.", "values": {"anisotropy_constant_MJ_per_m3": 0.23, "anisotropy_energy_meV_per_magnetic_atom": 0.058, "easy_axis": "a", "hard_axis": "c", "direction_is_clear_of_the_k_point_error": true, "anisotropy_field_T": 2.5, "magnetic_hardness_parameter": 2.29, "bound_on_the_energy_product_kJ_per_m3": 11, "spin_magnetisation_T": 0.24, "orbital_moments_μB": {"spins along a": {"Ni1": 0.021, "Ni2": 0.054}, "spins along b": {"Ni1": 0.019, "Ni2": 0.059}}}, "structure": {"cell": {"a": 2.491, "b": 3.93, "c": 16.49}, "sites": [["Ni", "4i", 0, 0, 0.1454], ["Ni", "4j", 0.5, 0, 0.2731], ["Cu", "2a", 0, 0, 0], ["Zn", "4i", 0, 0, 0.414]], "relaxed_in": "r²SCAN", "starting_structure": "a calculated one from the Alexandria database"}, "ground_state": {"method": "r²SCAN", "program": "dft", "energy_above_hull_meV_per_atom": 115, "magnetic_order": "ferromagnetic", "kind_of_order_is_decided_in_this_method": false}, "notes_on_the_results": {"notes": ["Spin–orbit coupling is added to the collinear state by second variation. In r²SCAN the spin moments within atomic spheres are Ni1 0.30, Ni2 0.63 μB. The magnetic atoms are taken to be those of Ni2.", "The easiest direction is a. Spins along b cost 0.058 meV per magnetic atom more, and along c, the hardest, 0.182. The barrier between the first two is K = 0.230 MJ/m³, to within about 0.027 from the k-points and how they are summed.", "In meV per magnetic atom, the energy along b less that along a is made of +0.071 from spin–orbit coupling in second variation with smearing, −0.013 from removing the smearing and +0.000 from the dipolar fields between the atoms (without a sample's shape). Half the change in each element's spin–orbit energy is Ni +0.053, Cu +0.010, Zn −0.003. That splits what two elements cause together equally between them, and would add up to the first part if second order were exact.", "Orbital moments are means over a site's atoms, projected on orthogonalised (Löwdin) atomic orbitals, in second variation, and positive where parallel to the atom's spin.", "The dipolar part is summed over the spin density of the run without spin–orbit coupling. It leaves out each atom's field on itself, taking an atom to be all the points that lie nearest to it.", "In its projected form, r²SCAN sees the spin density only along the direction that is being tested, so a tilt of the spins away from that direction has no exchange field.", "The finest k-mesh has 4,096 points. The directions' energies are summed on it by tetrahedra, which have no smearing but converge more slowly with the k-mesh. The density, the spin and orbital moments and the elements' shares have a Gaussian smearing of 0.1 eV. The PAW data and the cutoff, of 528 eV, are the defaults of the DFT code.", "The remaining notes are on the crystal's structure and ground state.", "The magnetic order is undecided, since the lowest states are too close to rank with confidence."]}, "run_times": {"this_property": ["r²SCAN single point (7 atoms, 512 k-points, spin-polarised): 21 s on 4 vCPUs (Intel Xeon).", "NumPy and SciPy, dipolar sum over the spin density: 3 s on 4 vCPUs (Intel Xeon).", "r²SCAN single point with force-theorem magnetic anisotropy, continued from the converged state, 2 runs (7 atoms, 512 k-points, spin-polarised): 65 s and 3.8 min (4,096-point k-mesh for the non-self-consistent bands) on 4 vCPUs (Intel Xeon).", "Together these used 21 vCPU-minutes."]}}